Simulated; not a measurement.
{"formula": "RbLiFeBr4", "space_group": "I-4", "property": "effective masses", "method": {"name": "r²SCAN+U+rVV10 without spin–orbit coupling or phonons, as the bare bands' conductivity masses, averaged over each edge's carriers at 300 K", "program": "The DFT code and BoltzTraP2 26.3.1"}, "notes": ["A carrier's mass is the harmonic mean over directions.", "The distance to the next band is the least at one k-point, among the states within 0.1 eV of the edge.", "A density-of-states mass is that of one band with both spins which would hold as many carriers.", "The moments are held in their order, which a real crystal may have lost at 300 K. Another order, even of nearly the same energy, can halve or double a heavy mass.", "Values are capped at 50 mₑ. A heavier mass is only rough, and the interpolation's noise can make it far too light.", "These masses can depend strongly on the U, and with the same U two codes differed by a quarter in one of our tests. Real carriers in such a crystal may hop as small polarons, which are left out.", "Coordinates of k are in the reciprocal axes of the conventional cell.", "The remaining notes are on the crystal's structure and ground state.", "In our tests on five chlorides and bromides, the gap in r²SCAN with a U was up to 1.5 eV too narrow.", "r²SCAN+U+rVV10 can choose the wrong magnetic order, or give one to a crystal that really has none."], "caution": "Some of these results are doubtful; see the notes after them.", "structure": {"cell": {"a": 7.389, "c": 8.766}, "sites": [["Rb", "2a", 0, 0, 0], ["Li", "2b", 0, 0, 0.5], ["Fe", "2c", 0, 0.5, 0.25], ["Br", "8g", 0.1682, 0.2398, 0.3586]], "relaxed_in": "r²SCAN+U+rVV10 (U = 2.5 eV on Fe)", "starting_structure": "a calculated one from the Alexandria database"}, "values": {"electron_mass_mₑ": "over 50", "electron_masses_by_direction_mₑ": {"in the ab plane": "over 50", "along c": "over 50"}, "electron_density_of_states_mass_mₑ": 13, "effective_density_of_conduction_states_at_300_K_per_cm3": 1.1e+21, "conduction_bottom_at": "zone-boundary point k = (0, 0, 1)", "distance_to_the_next_conduction_band_of_its_spin_eV": 0.23, "distance_to_the_conduction_bottom_of_the_other_spin_eV": 1.09, "hole_mass_mₑ": 8.4, "hole_masses_by_direction_mₑ": {"in the ab plane": 5.7, "along c": "over 50"}, "hole_density_of_states_mass_mₑ": 7.6, "effective_density_of_valence_states_at_300_K_per_cm3": 5.3e+20, "valence_top_at": "zone-boundary point k = (0.5, 0.5, 0.5)", "distance_to_the_next_valence_band_of_its_spin_eV": 0.96, "distance_to_the_valence_top_of_the_other_spin_eV": 0.28}, "ground_state": {"method": "r²SCAN+U+rVV10", "program": "dft", "energy_above_hull_meV_per_atom": 96, "magnetic_order": "ferromagnetic", "kind_of_order_is_decided_in_this_method": false}, "notes_on_the_results": {"notes": ["Electrons, whose edge lies at the zone-boundary point k = (0, 0, 1): 67 mₑ in the ab plane and 180 along c, with a harmonic mean of 85. Their density-of-states mass, that of one band with both spins which would hold as many carriers as all their valleys do, is 12.6 mₑ. At the edge's own wavevector, the next band of its spin lies 0.39 eV higher. Among the states within 0.1 eV of the edge, that vertical distance falls to about 0.23 eV. The other spin's edge lies about 1.09 eV higher.", "Holes, whose edge lies at the zone-boundary point k = (0.5, 0.5, 0.5): 5.69 mₑ in the ab plane and 140 along c, with a harmonic mean of 8.37. Their density-of-states mass, that of one band with both spins which would hold as many carriers as all their valleys do, is 7.63 mₑ. At the edge's own wavevector, the next band of its spin lies 0.99 eV lower. Among the states within 0.1 eV of the edge, that vertical distance falls to about 0.96 eV. The other spin's edge lies about 0.28 eV lower.", "HSE06 puts the valence top at zone-boundary point k = (0.5, 0.5, 0), so the holes' masses may differ from these.", "The remaining notes are on the crystal's structure and ground state.", "The magnetic order is undecided, since the lowest states are too close to rank with confidence.", "The gap depends on the order: in r²SCAN+U+rVV10 and on the same k-points, another state, with opposed spins and no net moment, has a gap that is 0.08 eV wider."], "on_the_method": {"known_error": "We have no test on magnets or on bands as narrow as its electrons' and holes', whose masses depend strongly on the functional and the U, and whose real carriers often hop as small polarons."}}, "run_times": {"this_property": ["r²SCAN+U+rVV10 single point with band energies, 4 runs (7 atoms, 192 k-points, spin-polarised): from 13 s (bands at 36 k-points) to 40 s (bands at 320 k-points) on 16 vCPUs (Intel Xeon), summing to 2.2 min.", "BoltzTraP2, band interpolation and Boltzmann transport (7 atoms, 5 bands, 175 irreducible k-points): 4 s on 4 vCPUs (AMD EPYC).", "Together these used 35 vCPU-minutes."]}}